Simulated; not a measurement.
{"formula": "Sr3Zn2In4", "space_group": "C2/m", "property": "surface energy and work function", "of": {"face": "(0 0 1)", "termination": "In, with Zn at 0.79 Å beneath it as cut"}, "method": {"name": "r²SCAN on a slab", "program": "dft", "known_error": "In our r²SCAN tests, work functions were 0.2 eV too low on average and up to 0.7 (37 faces of 16 crystals), and five elements' mean surface energies within 21% of measurement; compounds' are untested."}, "notes": ["The surface stress is rough: in our test on one face of a metal, it went from 0.8 to 1.9 N/m with the mesh and the thickness.", "The slab is bare and stoichiometric. A learned potential (PET-OMat) chose its cut and starting positions, from which r²SCAN relaxed it, with its middle held. A reconstruction may have been missed, and no other thickness was tried."], "caution": "Some of these results are doubtful; see the notes after them.", "structure": {"cell": {"a": 11.775, "b": 4.848, "c": 9.413, "beta": 106.59}, "sites": [["Sr", "2a", 0, 0, 0], ["Sr", "4i", 0.362, 0, 0.318], ["Zn", "4i", 0.3389, 0, 0.6728], ["In", "4i", 0.095, 0, 0.4149], ["In", "4i", 0.276, 0, 0.9293]], "relaxed_in": "r²SCAN", "starting_structure": "a calculated one from the Alexandria database", "slab": {"atoms": 18, "thickness_A": 18.0, "surface_cell": {"a": 4.85, "b": 6.37, "gamma": 112.4}}}, "values": {"surface_energy_J_per_m2": 0.52, "work_function_eV": 2.91, "tensile_surface_stress_averaged_over_directions_N_per_m": 0.4, "outer_atoms_move_out_from_slab_middle_A": {"In": -1.02}}, "ground_state": {"method": "r²SCAN", "program": "dft", "energy_above_hull_meV_per_atom": 27, "magnetic_order": "none"}, "notes_on_the_results": {"notes": ["Relaxing moves Zn atoms by up to 1.7 Å, so the values are of a face that has rearranged, and may no longer end as it was cut.", "The cut breaks 14.0 Sr–In (3.42 Å), 7.0 Sr–Zn (3.43 Å), 7.0 Zn–In (3.19 Å), 3.5 In–In (3.10 Å) and 3.5 Sr–Sr (3.99 Å) bonds per nm², for the two new faces together.", "The remaining notes are on the crystal's structure and ground state.", "Started from a learned potential's guess instead, DFT relaxes the crystal into another form, with space group C2/m and 28.00 Å³ per atom, which is 15 meV per atom lower.", "Another structure of this formula, one from Alexandria in space group C2/m too but with its atoms arranged differently, lies 15 meV per atom below the crystal."]}, "run_times": {"this_property": ["The learned potential PET-OMat, first guess at the structure, which DFT may not use (9 atoms): 8 s on 4 vCPUs (AMD EPYC).", "The learned potential PET-OMat, screening and relaxations of candidate slabs, 3 runs (at most 112 atoms): from 40 s (1 face) to 6.3 min (15 faces) on 16 vCPUs (AMD EPYC), summing to 8.0 min.", "r²SCAN relaxation in a fixed cell, 4 runs (cell with vacuum): from 44 s (45 atoms, 16 k-points, 6 steps) to 2.1 min (54 atoms, 16 k-points, 6 steps) on 16 vCPUs, summing to 4.6 min.", "r²SCAN single point, 8 runs: from 15 s (9 atoms, 1,152 k-points) to 1.8 min (27 atoms, 72 k-points, cell with vacuum) on 16 vCPUs, summing to 7.1 min.", "Together these used 5.3 vCPU-hours.", "These runs were for 4 cuts of its faces together."]}}